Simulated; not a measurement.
{"formula": "AgIrF7", "space_group": "Pnma", "property": "lattice thermal conductivity", "of": {"temperature_K": 300}, "method": {"name": "the phonons' Boltzmann equation by relaxation times, with three-phonon and isotope scattering but none by spins, and wave-like tunnelling between branches, on forces from r²SCAN", "program": "The DFT code and phono3py 4.13, with our own scripts for the force constants", "known_error": "In our tests near 300 K, some in PBEsol, crystals that were too anharmonic for this method or had imaginary modes came out at 0.3 to 4 times the measured value."}, "notes": ["The forces are those of the antiferromagnetic state that was calculated, at 0 K. Heat that the spins carry is left out, and so is their scattering of phonons. That scattering would lower the lattice's part, above all where the spins are disordered. In our test at 300 K, MnF₂, MnO and MnTe, and NiO and Fe₂O₃ with a U, came out at 0.7 to 1.4 times their measured conductivities, but Cr₂O₃ at 3.4 times.", "An element's sites are numbered in the order in which the structure lists them.", "Wavevectors q are in the reciprocal axes of the conventional cell.", "The values leave out spin–orbit coupling.", "The remaining notes are on the crystal's structure and ground state.", "The magnetic orders were compared without spin–orbit coupling, which is strong on Ir, and can change which is lowest.", "r²SCAN can choose the wrong magnetic order, or give one to a crystal that really has none."], "caution": "Some of these results are doubtful; see the notes after them.", "structure": {"cell": {"a": 7.891, "b": 7.078, "c": 10.386}, "sites": [["Ag", "4c", 0.1495, 0.25, 0.245], ["Ir", "4c", 0.3057, 0.25, 0.5587], ["F", "4c", 0.0208, 0.25, 0.0154], ["F", "4c", 0.0946, 0.25, 0.6318], ["F", "4c", 0.401, 0.25, 0.2039], ["F", "8d", 0.1189, 0.5657, 0.1793], ["F", "8d", 0.2352, 0.0674, 0.4365]], "relaxed_in": "r²SCAN", "starting_structure": "a measured one from the Crystallography Open Database"}, "values": {"conductivity_W_per_m_K": null}, "ground_state": {"method": "r²SCAN", "program": "dft", "energy_above_hull_meV_per_atom": 7, "magnetic_order": "antiferromagnetic"}, "notes_on_the_results": {"notes": ["The conductivity isn't settled, since the fitted force constants give imaginary phonons, among them one of 9i cm⁻¹ at q = (0, 0, 1/3) (in the Brillouin zone of Pnma), with 73% of its kinetic energy on F (21% on F2 and 19% on F4) and 21% on Ir, which may be the fit's error or a real instability.", "With the imaginary modes simply left out, phono3py gives 0.59 W/(m K) at 300 K, as a mean over directions, with principal values from 0.33 to 1.1. That is by relaxation times and tunnelling, and without four-phonon scattering. It may be far off, and counts as no value. In our test in DFT, five real crystals with modes of up to 110i cm⁻¹ came out at 0.3 to 1.9 times their measured conductivities.", "Its harmonic spectrum, by frozen waves, leaves it unsettled whether any mode is imaginary. The lowest came out at 15i cm⁻¹ at Γ.", "The remaining notes are on the crystal's structure and ground state.", "The ground state's band edges weren't searched for again with spin–orbit coupling, so its gap with that may be too wide.", "Without a U, the gap in r²SCAN of a compound with moments on an open d shell can be several times too narrow."]}, "run_times": {"this_property": ["Drawing of randomly displaced supercells: 3 s on 4 vCPUs (AMD EPYC).", "r²SCAN single point, 44 runs (spin-polarised): from 2.1 min (108 atoms, 12 k-points) to 15 min (180 atoms, 16 k-points) on 16 vCPUs (AMD EPYC), summing to 5.2 h.", "phono3py, harmonic phonons, after a fit of force constants to given forces (36 atoms, 125 q-points): 2.1 min on 16 vCPUs (AMD EPYC).", "phono3py, phonon Boltzmann transport by relaxation times with three-phonon scattering, after a fit of force constants to given forces (36 atoms, 125 q-points): 5.5 min on 16 vCPUs (AMD EPYC).", "Together these used 85 vCPU-hours."]}}